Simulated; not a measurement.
{"formula": "Sc6Ni5Ru", "space_group": "Cmmm", "property": "plasma frequency and Fermi velocity", "method": {"name": "r²SCAN", "program": "The DFT code and BoltzTraP2 26.3.1", "known_error": "In our tests on 28 metals, its plasma frequencies missed the measured ones by 13% in the median and were mostly too high, most of all in the magnets Fe and FeSn, at 1.7 and 2.6 times the measured."}, "notes": ["BoltzTraP2 interpolated the bands from 1222 irreducible k-points. The sums over the Fermi surface are at 300 K, without spin–orbit coupling. The plasma frequency is Drude's, unscreened. All electrons are taken to have one mean free path λ, which isn't calculated. Correlations that make electrons heavier are left out."], "structure": {"cell": {"a": 4.482, "b": 13.433, "c": 6.263}, "sites": [["Sc", "4k", 0, 0, 0.2489], ["Sc", "8n", 0, 0.3329, 0.2493], ["Ni", "2b", 0.5, 0, 0], ["Ni", "4i", 0, 0.1671, 0], ["Ni", "4j", 0, 0.1656, 0.5], ["Ru", "2c", 0.5, 0, 0.5]], "relaxed_in": "r²SCAN", "starting_structure": "a calculated one from the Alexandria database"}, "values": {"plasma_frequency_eV": 4.94, "rms_fermi_velocity_1e5_m_per_s": 4.85, "resistivity_times_mean_free_path_1e-16_ohm_m2": 10.3, "lowest_plasma_frequency_eV": 4.44, "highest_plasma_frequency_eV": 5.28, "resistivity_times_mean_free_path_along_best_axis_1e-16_ohm_m2": 9.1, "resistivity_times_mean_free_path_along_worst_axis_1e-16_ohm_m2": 12.3}, "ground_state": {"method": "r²SCAN", "program": "dft", "energy_above_hull_meV_per_atom": 6, "magnetic_order": "none"}, "notes_on_the_results": {"notes": ["The plasma frequency is 5.28 eV along a, 5.07 along b and 4.44 along c, with a root mean square of 4.94. On their own k-mesh, these sums have 0.62 states per eV and atom at the Fermi level.", "The resistivity times λ is 9.10 × 10⁻¹⁶ Ω m² along a, 9.90 along b and 12.3 along c, with a harmonic mean of 10.3."]}, "run_times": {"this_property": ["r²SCAN single point with band energies, 9 runs (12 atoms, 240 k-points): from 9 s (bands at 83 k-points) to 24 s (bands at 320 k-points) on 16 vCPUs (AMD EPYC), summing to 2.7 min.", "BoltzTraP2, band interpolation and Boltzmann transport, 4 runs (12 atoms, 8 bands): from 4 s (83 irreducible k-points) to 10 s (1,222 irreducible k-points) on 4 vCPUs (AMD EPYC), summing to 26 s.", "Together these used 45 vCPU-minutes."]}}